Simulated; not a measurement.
{"material": "amorphous Al₈₀P₂₀ oxide", "nominal_atomic_percent": {"Al": 29.63, "O": 62.96, "P": 7.41}, "how_its_cells_were_made": "The learned potential PET-MAD-S 1.6 cooled 6 melts of about 99 atoms (starting temperature 3200 to 3600 K) at 70 to 79 K/ps, with its pressure corrected to DFT's, to 45% of their starting temperature, and then to 300 K in a few ps. VASP, in r²SCAN+rVV10 without spin, then relaxed each glass's atoms and volume at 0 K. Springs kept the hot anions from pairing. So fast a quench leaves more disorder than a real glass has, and the composition may really crystallise or unmix.", "cells": 6, "density": {"method": "The volume that VASP's r²SCAN+rVV10 gave after the learned potential's quench.", "known_error": "It was 4% from the measured density (root mean square) in 45 oxide glasses and dense films.", "g_per_cm3": 2.85}, "thermal_conductivity": {"method": "Calculated by the harmonic theory of Allen and Feldman, in r²SCAN+rVV10 without spin, by our plane-wave PAW DFT code. That relaxed each cell's atoms again at its volume, to 0.003 eV/Å, and found its force constants by perturbation theory, at 500 eV and Γ. They were interpolated to 4×4×4 wavevectors, with the long-ranged forces of the Born charges. A mode's diffusivity sums its couplings to the others by the heat flux, and we gave that sum's delta function a Gaussian's standard deviation of 1.5 to 1.6 meV, which is four spacings of the lower half of the modes. The modes have Bose–Einstein statistics, and the structure is frozen at every temperature. Anharmonicity, the long free paths of sound waves, any electrons' heat and a film's interfaces are left out.", "known_error": "It usually reads low, and it failed its check on films. For about 55 bulk oxide glasses at room temperature, it gave a median 0.8 of the measured value, and 0.65 to 1.1 for eight in ten. About a quarter of those were measured as diffusivities, which we multiplied by our own heat capacities. For 19 oxide and nitride films the median was 0.8 too, but that range was 0.5 to 1.6, and it predicted the changes between one laboratory's films no better than assuming none. In–Zn and In–Ga–Zn oxides read 0.45 to 0.75, and no oxide of Hf or Zr could be checked. Other temperatures are nearly unchecked, and the cold values can be much lower still, as Si₃N₄'s was at 100 K.", "numerical_tests": "In tests on three to fourteen oxide cells each, other k-points, a higher cutoff or HSE06 moved the value at 300 K by under 2%. Twice the atoms moved Al₂O₃'s by 2%, and SiO₂'s by −1 ± 8%. VASP's force constants, with our own sum, agreed within 3% in two cells.", "at_300_k_w_per_m_k": 1.12, "its_standard_error_over_the_cells": 0.02, "by_cell_at_300_k_w_per_m_k": {"1": 1.14, "2": 1.13, "3": 1.22, "4": 1.08, "5": 1.11, "6": 1.06}, "thermal_diffusivity_at_300_k_mm2_per_s": 0.515, "by_temperature_w_per_m_k": {"100 K": 0.469, "150 K": 0.709, "200 K": 0.89, "250 K": 1.02, "300 K": 1.12, "400 K": 1.25, "500 K": 1.33, "600 K": 1.37}}, "minimum_thermal_conductivity": {"method": "Cahill and Pohl's formula, for comparison, with the speeds of sound from Voigt's averages of VASP's r²SCAN+rVV10 elastic constants. For those a learned potential proposed how the ions follow a strain.", "known_error": "For about 75 oxides and nitrides, the value at 300 K was a median 1.0 times the measured one, and 0.7 to 1.6 for eight in ten. Such cells' Young's moduli average about a fifth under the measured ones, so the speeds are probably a tenth low.", "longitudinal_and_transverse_speeds_km_per_s": [7.07, 3.84], "at_300_k_w_per_m_k": 1.3, "at_high_temperature_w_per_m_k": 1.6}, "thermodynamics": {"method": "Our harmonic sums over the same r²SCAN+rVV10 modes of our DFT code, at constant volume.", "known_error": "They weren't checked against measurements. They leave out anharmonicity, expansion, the glass transition and the configurational entropy.", "heat_capacity_j_per_g_k": {"100 K": 0.239, "150 K": 0.402, "200 K": 0.546, "250 K": 0.666, "300 K": 0.763, "400 K": 0.903, "500 K": 0.993, "600 K": 1.05}, "vibrational_entropy_at_300_k_j_per_k_and_mole_of_atoms": 13.6, "zero_point_energy_mev_per_atom": 96.3}, "vibrations": {"method": "Our sums over the same harmonic r²SCAN+rVV10 modes and Allen–Feldman diffusivities of our DFT code, with the cells pooled. A participation ratio is 1 where all atoms share a mode's energy equally.", "known_error": "They weren't checked against measurements. In four cells of various glasses, VASP's wavenumbers agreed within about 5 cm⁻¹ (root mean square). So small a cell describes the lowest band poorly, and overstates a localised mode's participation ratio.", "columns": ["per cent of the modes", "their mean diffusivity in mm²/s", "per cent of the conductivity at 300 K", "their mean participation ratio at Γ", "per cent of the infrared intensity at Γ, by the Born charges of every cell"], "by_wavenumber_per_cm": {"0 to 100": [3.8, 0.998, 11.8, 0.4, 0.2], "100 to 200": [11.2, 0.692, 23.1, 0.47, 1.2], "200 to 300": [13.1, 0.584, 21.1, 0.49, 2.9], "300 to 400": [13.2, 0.52, 17.1, 0.47, 6.4], "400 to 500": [11.9, 0.438, 11.2, 0.46, 10.2], "500 to 600": [10.5, 0.385, 7.3, 0.43, 11.8], "600 to 700": [10.0, 0.295, 4.4, 0.36, 13.9], "700 to 800": [8.1, 0.229, 2.2, 0.28, 14.5], "800 to 900": [5.2, 0.199, 1.0, 0.15, 10.1], "900 to 1000": [3.6, 0.109, 0.3, 0.08, 5.6], "1000 to 1100": [4.2, 0.111, 0.2, 0.08, 9.5], "1100 to 1200": [3.8, 0.163, 0.2, 0.08, 10.3], "1200 to 1300": [1.2, 0.186, 0.1, 0.06, 3.2], "1300 to 1400": [0.1, 0.018, 0.0, 0.02, 0.2]}}, "dielectric_response": {"method": "Perturbation theory in r²SCAN+rVV10 by our DFT code, on a shifted 2×2×2 mesh, with the ions' part from the harmonic modes at Γ. One soft mode can dominate that part in a cell, so these are medians over every cell.", "known_error": "These weren't themselves checked against measurements. In 356 oxide cells both constants were a median 2% above those of a method in VASP, whose static constant erred by about 25% against measured oxides. That one was 1.6 to 1.8 times too high for five of nine films with much La or Zr, and only 0.4 to 0.6 of the four highest measured constants, those of Nb₂O₅, SrTa₂O₆, LaLuO₃ and a bismuth borate.", "electronic_dielectric_constant": 2.54, "static_dielectric_constant": 6.29, "mean_born_charges_e": {"Al": 2.74, "O": -1.7, "P": 3.52}}, "run_times": ["r²SCAN+rVV10 relaxation, perturbation theory with a field and Allen–Feldman sums in our DFT code, 6 runs (97 to 103 atoms): 305 to 417 s each on 16 vCPUs (AMD EPYC)."]}